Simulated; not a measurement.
{"conductor": "Ir (fcc)", "boundary": "Σ9 (114)[1-10] symmetric tilt boundary", "disorientation_deg": 38.9, "guest": "Zn", "series": ["The resistance that guests add to the Σ9 (114)[1-10] symmetric tilt boundary of Ir (fcc)", "The resistance that Zn adds to conductors' grain boundaries"], "method": "Landauer transmission at zero bias between two semi-infinite perfect crystals, from plane-wave PAW DFT in our DFT code, in r²SCAN, PBEsol, LAK (the meta-GGA of Lebeda, Aschebrock and Kümmel) and PBEsol+SOC (with spin–orbit coupling), all on one structure. The junction's potential comes from a slab of 117 atoms, with about 15 Å or more of each crystal, k-points that span 38 Å or more, a Gaussian smearing of 0.1 eV and no search for lower electronic states. Each crystal's potential comes from a bulk run of its own. The plane waves fade out smoothly around 570 eV in r²SCAN, 330 eV in PBEsol, 570 eV in LAK and 330 eV in PBEsol+SOC. The conductance per area, G, is averaged over the electrons' energies at 300 K, with the atoms at rest, and is summed over 500 inequivalent k-points in r²SCAN, which the program refined. With G₁ and G₂ the perfect crystals' ballistic conductances, the specific resistance is 1/G − (1/G₁ + 1/G₂)/2, a formula that takes the arriving electrons' directions to be randomised. 1 fΩ m² is 10⁻¹⁵ Ω m². Those sizes and methods are of the cell with 3.19 guests per nm². The clean boundary has the same cutoffs, in its own repeat.", "structure_found_by": "The clean boundary is flat, ordered and at 0 K. 18,417 trials on interatomic potentials, ranked by the learned potential PET-MAD, proposed its forms. r²SCAN relaxed the best in a periodic bicrystal, whose boundaries are about 12 Å apart, and this is the lowest that ended soundly, or the simplest that ties with it. It was then set between two perfect crystals at r²SCAN's lattice, which were held at the offset of that bicrystal's grains, and r²SCAN relaxed the 23 Å between them again, in a slab with about 7 Å or more of each. At 0.8 guests per nm², a learned potential proposed the guest's sites, r²SCAN relaxed 7 of them, and the lowest sound one was taken. Each denser cell starts from that site in a smaller repeat, with no new search, so it needn't be the lowest form at its coverage, and whether it would form wasn't calculated. Every cell was relaxed as a bicrystal with guests at one of its two boundaries, whose grains could part and slide, and then between perfect crystals as the clean one was. The guests are an ordered array, and not a random one. The dilute guest had no moment over 0.1 μB, so no cell has spin.", "tests": "On 15 ordered grain boundaries in 11 conductors, 25 Å of each crystal in the slab changed the resistance by at most 0.5%. Relaxing a region about 10 Å thicker around each of those boundaries changed its resistance by at most 2%. As a second code, SIESTA with TBtrans repeated 200 of our smaller ordered boundaries in PBEsol, on the same structures and by the same formula. Of those, 95 had a guest, and 183 were drawn at random. It gave no result on 2 more. Our DFT code's whole resistance differed from SIESTA's by a median 1.3%, and by at most 20%. In seven null tests, in which the guest was the host's own atom in a shaken supercell, the resistance came within 1.5% of the clean boundary's, and our margin for a real change is twice that. Without the refined run, what the guests add in the main method moved by a median 0.2% of the clean boundary's resistance, and by at most 3%, in 51 cells of 19 cases. A null test at copper's coherent twin was then 3.6% off, so without that run the margin is 7% at a boundary that reflects under a tenth.", "lab_check": "We found no usable measurement of what a known amount of an impurity adds to a boundary's resistance. On elemental metals' clean boundaries this method missed its lab check, as in earlier studies, since real polycrystals resisted up to several times as much.", "doubts": ["Some of these results are doubtful; see the notes after them."], "the_dilute_site": {"about": "In r²SCAN, PBEsol and RPBE, on r²SCAN's structures, scaled to each method's lattice, at a fixed length and at 0 K. A negative energy favours the boundary over the guest's lowest site in the bulk. In 20 tests, twice the area moved such an energy by about 0.04 eV on average (3 to 6% of the mean size), and by 0.2 eV at most. The lab check above isn't of these energies.", "sort": "in place of Ir", "distance_from_the_boundary's_plane_A": 0.43, "segregation_energy_eV": {"r²SCAN": -0.48, "PBEsol": -0.53, "RPBE": -0.47}}, "by_coverage": [{"guests_per_nm2": 0.8, "guests'_spacing_along_their_rows_and_between_those_A": [10.9, 11.5], "doubts": ["Some of these results are doubtful; see the notes after them."], "results": {"r²SCAN": {"specific_resistance_fOhm_m2": 0.577, "conductance_per_fOhm_m2": 0.9375, "perfect_crystal's_ballistic_conductance_per_fOhm_m2": 2.04, "percent_of_channels_reflected": 54.1, "program's_estimate_of_the_k_sum's_error_in_the_conductance_percent": 0.7}, "PBEsol": {"specific_resistance_fOhm_m2": 0.569, "conductance_per_fOhm_m2": 0.9486, "perfect_crystal's_ballistic_conductance_per_fOhm_m2": 2.06, "percent_of_channels_reflected": 54.0, "program's_estimate_of_the_k_sum's_error_in_the_conductance_percent": 0.7}, "LAK": {"specific_resistance_fOhm_m2": 0.601, "conductance_per_fOhm_m2": 0.9112, "perfect_crystal's_ballistic_conductance_per_fOhm_m2": 2.01, "percent_of_channels_reflected": 54.7, "program's_estimate_of_the_k_sum's_error_in_the_conductance_percent": 0.7}, "PBEsol+SOC": {"specific_resistance_fOhm_m2": 0.612, "conductance_per_fOhm_m2": 0.888, "perfect_crystal's_ballistic_conductance_per_fOhm_m2": 1.94, "percent_of_channels_reflected": 54.3, "program's_estimate_of_the_k_sum's_error_in_the_conductance_percent": 0.8}}, "clean_boundary's_specific_resistance_fOhm_m2": {"r²SCAN": 0.55, "PBEsol": 0.543, "LAK": 0.57, "PBEsol+SOC": 0.584}, "added_resistance_fOhm_m2": {"r²SCAN": 0.027, "PBEsol": 0.026, "LAK": 0.031, "PBEsol+SOC": 0.028}, "added_as_percent_of_the_clean": {"r²SCAN": 5, "PBEsol": 5, "LAK": 5, "PBEsol+SOC": 5}, "agreement": "All 4 methods with a value have it raise the resistance, by 5%.", "in_r²SCAN": {"guest's_neighbours_within_1.25_times_its_shortest_bonds_A": {"Ir": [2.55, 2.55, 2.6, 2.6, 2.65, 2.65, 2.78, 2.78, 3.08, 3.08, 3.1]}, "widening_over_the_clean_boundary_A": -0.01, "grains'_slide_from_the_start_A": 0.0, "largest_change_in_a_distance_under_3.5_A_from_the_start_A": 0.02, "guest's_Bader_charge_e": 0.64}, "notes_on_the_results": {"doubts": ["In r²SCAN and PBEsol and LAK and PBEsol+SOC this cell or the clean one lacks the second, refined self-consistent run, so their difference is less sure."]}}, {"guests_per_nm2": 3.19, "guests'_spacing_along_their_rows_and_between_those_A": [2.7, 11.5], "doubts": ["Some of these results are doubtful; see the notes after them."], "results": {"r²SCAN": {"specific_resistance_fOhm_m2": 0.651, "conductance_per_fOhm_m2": 0.8783, "perfect_crystal's_ballistic_conductance_per_fOhm_m2": 2.05, "percent_of_channels_reflected": 57.2, "program's_estimate_of_the_k_sum's_error_in_the_conductance_percent": 0.8}, "PBEsol": {"specific_resistance_fOhm_m2": 0.633, "conductance_per_fOhm_m2": 0.8949, "perfect_crystal's_ballistic_conductance_per_fOhm_m2": 2.06, "percent_of_channels_reflected": 56.6, "program's_estimate_of_the_k_sum's_error_in_the_conductance_percent": 0.7}, "LAK": {"specific_resistance_fOhm_m2": 0.686, "conductance_per_fOhm_m2": 0.8466, "perfect_crystal's_ballistic_conductance_per_fOhm_m2": 2.02, "percent_of_channels_reflected": 58.1, "program's_estimate_of_the_k_sum's_error_in_the_conductance_percent": 0.7}, "PBEsol+SOC": {"specific_resistance_fOhm_m2": 0.68, "conductance_per_fOhm_m2": 0.8378, "perfect_crystal's_ballistic_conductance_per_fOhm_m2": 1.95, "percent_of_channels_reflected": 57.0, "program's_estimate_of_the_k_sum's_error_in_the_conductance_percent": 0.8}}, "clean_boundary's_specific_resistance_fOhm_m2": {"r²SCAN": 0.55, "PBEsol": 0.543, "LAK": 0.57, "PBEsol+SOC": 0.584}, "added_resistance_fOhm_m2": {"r²SCAN": 0.101, "PBEsol": 0.09, "LAK": 0.116, "PBEsol+SOC": 0.096}, "added_as_percent_of_the_clean": {"r²SCAN": 18, "PBEsol": 17, "LAK": 20, "PBEsol+SOC": 16}, "agreement": "All 4 methods with a value have it raise the resistance, by 16% to 20%.", "in_r²SCAN": {"guest's_neighbours_within_1.25_times_its_shortest_bonds_A": {"Ir": [2.54, 2.54, 2.59, 2.59, 2.64, 2.64], "Zn": [2.72, 2.72]}, "widening_over_the_clean_boundary_A": -0.07, "grains'_slide_from_the_start_A": 0.02, "largest_change_in_a_distance_under_3.5_A_from_the_start_A": 0.15, "guest's_Bader_charge_e": 0.58}, "notes_on_the_results": {"doubts": ["In r²SCAN and PBEsol and LAK and PBEsol+SOC this cell or the clean one lacks the second, refined self-consistent run, so their difference is less sure."]}}], "the_boundary": {"about": "In r²SCAN, for the clean boundary in the periodic bicrystal. A bond joins atoms within 3.28 Å. An atom is disturbed if its neighbours lie, as a root mean square, over a tenth of the shortest bond from their places in either grain.", "lattice_constants_A": [3.845, 3.845, 3.845], "energy_J_m2": 1.63, "excess_volume_A3_per_A2": 0.31, "repeat's_area_A2": 31.4, "the_boundary's_plane_is": "no mirror or glide plane", "disturbed_atoms_per_nm2": 38.3, "net_bonds_missing_per_nm2": 19.1, "shortest_distances_A": {"bicrystal": {"Ir–Ir": 2.56}, "bulk": {"Ir–Ir": 2.72}}}, "structure_at_3.19_guests_per_nm2": {"guest's_place_among_the_atoms_between_counted_from_0": 25, "repeat_in_the_plane_A": [[2.7188, 0.0, 0.0], [0.0, 11.5349, 0.0]], "lower_crystal": {"fills_the_heights_below_A": 0.011, "vectors_A": [[-2.7188, 0.0, 0.0], [0.0, -11.5349, 0.0], [1.3594, -4.4858, 0.4531]], "atoms_A": [["Ir", 2.039, 1.38, 5.676]]}, "atoms_between_A": [["Ir", 2.039, 9.072, 0.246], ["Ir", 0.68, 4.587, 0.692], ["Ir", 2.039, 0.096, 1.152], ["Ir", 0.68, 7.153, 1.602], ["Ir", 2.039, 2.66, 2.036], ["Ir", 0.68, 9.718, 2.526], ["Ir", 2.039, 5.226, 2.952], ["Ir", 0.68, 0.739, 3.407], ["Ir", 2.039, 7.797, 3.871], ["Ir", 0.68, 3.29, 4.292], ["Ir", 2.039, 10.37, 4.812], ["Ir", 0.68, 5.877, 5.207], ["Ir", 2.039, 1.372, 5.681], ["Ir", 0.68, 8.452, 6.141], ["Ir", 2.039, 3.928, 6.515], ["Ir", 0.68, 10.984, 7.09], ["Ir", 2.039, 6.544, 7.47], ["Ir", 0.68, 1.952, 7.965], ["Ir", 2.039, 9.067, 8.457], ["Ir", 0.68, 4.615, 8.659], ["Ir", 2.039, 0.1, 9.477], ["Ir", 0.68, 7.153, 9.78], ["Ir", 2.04, 2.806, 10.06], ["Ir", 0.68, 9.653, 10.75], ["Ir", 0.68, 4.925, 11.173], ["Zn", 0.68, 1.828, 11.965], ["Ir", 2.04, 7.035, 12.17], ["Ir", 2.04, 11.147, 12.424], ["Ir", 2.04, 4.399, 13.276], ["Ir", 0.68, 9.005, 13.518], ["Ir", 2.04, 1.875, 14.17], ["Ir", 0.68, 6.395, 14.499], ["Ir", 2.04, 10.854, 15.012], ["Ir", 0.68, 3.774, 15.479], ["Ir", 2.04, 8.276, 15.822], ["Ir", 0.68, 1.214, 16.376], ["Ir", 2.04, 5.719, 16.788], ["Ir", 0.68, 10.196, 17.24], ["Ir", 2.04, 3.153, 17.743], ["Ir", 0.68, 7.65, 18.125], ["Ir", 2.04, 0.588, 18.621], ["Ir", 0.68, 5.083, 19.055], ["Ir", 2.04, 9.561, 19.503], ["Ir", 0.68, 2.51, 19.987], ["Ir", 2.04, 7.004, 20.405], ["Ir", 0.68, 11.478, 20.88], ["Ir", 2.04, 4.441, 21.328], ["Ir", 0.68, 8.92, 21.778], ["Ir", 2.04, 1.868, 22.236], ["Ir", 0.68, 6.36, 22.677], ["Ir", 2.04, 10.839, 23.141]], "upper_crystal": {"fills_the_heights_above_A": 23.367, "vectors_A": [[2.7188, 0.0, 0.0], [0.0, 11.5349, 0.0], [-1.3594, 4.4858, 0.4531]], "atoms_A": [["Ir", 0.68, 10.201, 17.25]]}}, "notes_on_the_results": {"doubts": ["Few or none of the search's random starts led straight to this form, so a lower one may well exist."]}, "run_times": ["r²SCAN relaxation between two leads, in our DFT code (81 atoms): 20 s on one H200.", "r²SCAN relaxation of a bicrystal and its third vector, in our DFT code (200 atoms): 25 s on one H100.", "r²SCAN relaxation of a bicrystal and its third vector, in our DFT code (200 atoms): 287 s on 32 vCPUs (AMD EPYC).", "r²SCAN relaxation between two leads, in our DFT code, 2 runs (81 to 324 atoms): 21 to 100 s each on one H100.", "r²SCAN transmission in our DFT code (468 atoms): 1,775 s on one H100.", "PBEsol transmission in our DFT code (468 atoms): 546 s on one H100.", "LAK transmission in our DFT code (468 atoms): 1,506 s on one H100.", "transmission in our DFT code, with no result as it ran out of memory: 282 s on one H100.", "PBEsol+SOC transmission in our DFT code, in which at least one calculation stopped for want of memory: 3 s on 32 vCPUs (AMD EPYC).", "PBEsol+SOC transmission in our DFT code, 3 runs (117 to 468 atoms): 280 to 7,824 s each on one H100.", "r²SCAN transmission in our DFT code, 2 runs (117 atoms): 1,611 to 1,799 s each on 32 vCPUs (AMD EPYC 9755, Intel Xeon).", "PBEsol transmission in our DFT code, 2 runs (117 atoms): 813 to 1,664 s each on 32 vCPUs (AMD EPYC, Intel Xeon).", "LAK transmission in our DFT code, 2 runs (117 atoms): 1,044 to 1,402 s each on 32 vCPUs (AMD EPYC, AMD EPYC 9755).", "r²SCAN relaxation of a bicrystal and its third vector, in our DFT code, 2 runs (50 atoms): 147 to 148 s each on 16 vCPUs (Intel Xeon, Intel Xeon 6975P-C)."]}